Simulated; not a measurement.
{"formula": "La7In3N2", "space_group": "Cmmm", "property": "Bader charges", "method": {"name": "r²SCAN, with Bader's analysis of the density", "program": "our DFT code", "known_error": "In our tests on over 100 crystals, our DFT code's and VASP's mean charges of an element differed by 0.01 e in the median, and by about 0.3 e at most, in perchlorates, where our DFT code's match a calculation with all the electrons."}, "notes": ["Sites are numbered by element in the order of the structure's list, and are given only where an element's atoms differ by 0.05 e or more.", "A Bader charge is not an oxidation state: in a salt it's usually smaller, and in an alloy it also counts how the atoms share the space.", "Our own script averages the atoms' charges, and gives any maximum of the density on a bond between two like atoms of a non-metal or metalloid to those atoms.", "Electrons between the atoms, as in an electride, count as an atom's unless the density has a maximum there."], "values": {"mean_charges_e": {"La": 1.21, "In": -1.59, "N": -1.85}, "charges_of_unlike_sites_e": {"La1": 1.18, "La2": 1.2, "La3": 1.23, "La4": 1.21, "In1": -1.88, "In2": -1.44}, "mean_basin_volumes_Å3": {"La": 25.5, "In": 41.1, "N": 14.8}}, "structure": {"cell": {"a": 5.161, "b": 25.24, "c": 5.09}, "sites": [["La", "2a", 0, 0, 0], ["La", "4i", 0, 0.201, 0], ["La", "4i", 0, 0.3977, 0], ["La", "4j", 0, 0.0982, 0.5], ["In", "2c", 0.5, 0, 0.5], ["In", "4j", 0, 0.3004, 0.5], ["N", "4i", 0, 0.103, 0]], "relaxed_in": "r²SCAN", "starting_structure": "a calculated one from the Alexandria database"}, "ground_state": {"method": "r²SCAN", "program": "our DFT code", "energy_above_hull_meV_per_atom": 39, "magnetic_order": "none"}, "run_times": {"this_property": ["Our DFT code, r²SCAN single point with Bader charges (12 atoms, 320 k-points): 16 s on 16 vCPUs (AMD EPYC)."]}}